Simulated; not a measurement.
{"formula": "Cu4CrS4", "space_group": "I-42m", "property": "electric field gradients and quadrupole couplings", "method": {"name": "r²SCAN", "program": "dft", "known_error": "In our tests on 74 crystals, none a known magnet or with a U, 83 quadrupole couplings lay typically 10% from the measured ones, but small ones can be far off, and in four salts with nearly degenerate d orbitals Fe's Mössbauer splittings were mostly 1.6 to 3 times too large."}, "notes": ["The gradients are for atoms at rest. Vzz is the tensor's principal value of largest size. A coupling is the size of eQVzz/h, for the isotope's tabulated quadrupole moment Q (Stone, IAEA, INDC(NDS)-0833, 2021). A site's number counts its element's sites in the structure's order.", "The gradients are those of the magnetic state, whose order, uneven filling of the orbitals or slight distortion can give a site a gradient or an asymmetry that the structure's symmetry forbids. Where it makes a site's atoms differ, the largest is given. An NQR line leaves out the hyperfine field of that order, which would split it.", "The remaining notes are on the crystal's structure and ground state.", "r²SCAN can give a metal moments that are too large, or that the real one lacks, and can choose the wrong order."], "caution": "Some of these results are doubtful; see the notes after them.", "values": {"sites": {"Cu1": {"Vzz_1e21_V_per_m2": -1.18, "asymmetry": 0.17, "Vzz_axis": "at right angles to c", "isotope": "63Cu", "quadrupole_coupling_size_MHz": 6.29, "highest_NQR_line_MHz": 3.16}, "Cu2": {"Vzz_1e21_V_per_m2": 0.33, "asymmetry": 0.45, "Vzz_axis": "at right angles to c", "isotope": "63Cu", "quadrupole_coupling_size_MHz": 1.75, "highest_NQR_line_MHz": 0.902}, "Cr": {"Vzz_1e21_V_per_m2": 0.49, "asymmetry": 0.0, "isotope": "53Cr", "quadrupole_coupling_size_MHz": 1.76, "highest_NQR_line_MHz": 0.882}, "S": {"Vzz_1e21_V_per_m2": 2.27, "asymmetry": 0.13, "isotope": "33S", "quadrupole_coupling_size_MHz": 3.81, "highest_NQR_line_MHz": 1.91}}}, "structure": {"cell": {"a": 5.398, "c": 10.4}, "sites": [["Cu", "4c", 0, 0.5, 0], ["Cu", "4e", 0, 0, 0.2633], ["Cr", "2a", 0, 0, 0], ["S", "8i", 0.2391, 0.2391, 0.1254]], "relaxed_in": "r²SCAN", "starting_structure": "a calculated one from the Alexandria database"}, "ground_state": {"method": "r²SCAN", "program": "dft", "energy_above_hull_meV_per_atom": 73, "magnetic_order": "ferromagnetic"}, "notes_on_the_results": {"notes": ["By Löwdin's projections, Cu1's d orbitals hold 9.73 electrons, and dxy + dx²−y² − (dxz + dyz)/2 − dz² is +0.02, with z along the axis of Vzz; Cu2's d orbitals hold 9.74 electrons, and dxy + dx²−y² − (dxz + dyz)/2 − dz² is +0.02, with z along the axis of Vzz. These counts move charge from anions to cations, so they compare only between sites with like neighbours, and to about 0.03 electron. A positive imbalance makes Vzz more positive, but uneven p orbitals, which aren't counted, often outweigh it.", "At Cr and S, a coarser mesh of k-points may change the gradient by up to a quarter, or by 0.04 × 10²¹ V/m² where it is small."]}, "run_times": {"this_property": ["r²SCAN single point with electric field gradients, 2 runs (9 atoms, spin-polarised): 45 s (1,200 k-points) and 98 s (15×15×15 k-mesh) on 16 vCPUs (AMD EPYC).", "r²SCAN single point (9 atoms, 1,024 k-points, spin-polarised): 47 s on 16 vCPUs (AMD EPYC).", "Together these used 51 vCPU-minutes."]}}